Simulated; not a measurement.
{"formula": "CuSb2F12", "space_group": "P-1", "property": "electronic permittivity and Born charges", "method": {"name": "HSE06 perturbation theory, with the ions held, on the structure from r²SCAN+rVV10, in its magnetic order", "program": "dft", "known_error": "In our tests of HSE06 on 15 magnetic insulators, beside four in which it gave no value or didn't finish, the electronic permittivity was typically 6% from the measured one, and no crystal's mean error was much over 10%, except in two compounds of Eu, whose values were 20 and 51% too high, but no tested crystal was made of layers or chains."}, "notes": ["The indices and the reflectance, at normal incidence, hold well below the gap and above the vibrations, and the polarisability is by Clausius and Mossotti's relation. A single permittivity is a mean over directions, and the single index and the reflectance follow from the mean electronic permittivity. The principal indices are listed lowest first, and the birefringence is their spread.", "Tensors have x along a and y in the plane of a and b, and a Born tensor is that of the atom at its site's listed position, with a row for each direction of the field. An element's sites are numbered in the structure's order.", "The structure's stability wasn't tested in HSE06.", "The values leave out spin–orbit coupling.", "The remaining notes are on the crystal's structure and ground state.", "Without a U, the gap in r²SCAN+rVV10 of a compound with moments on an open d shell can be several times too narrow.", "r²SCAN+rVV10 can choose the wrong magnetic order, or give one to a crystal that really has none."], "caution": "Some of these results are doubtful; see the notes after them.", "structure": {"cell": {"a": 4.925, "b": 5.277, "c": 8.494, "alpha": 75.34, "beta": 88.61, "gamma": 63.9}, "sites": [["Cu", "1a", 0, 0, 0], ["Sb", "2i", 0.2257, 0.5126, 0.7313], ["F", "2i", 0.1914, 0.2591, 0.2783], ["F", "2i", 0.1915, 0.2524, 0.9382], ["F", "2i", 0.1945, 0.2552, 0.6271], ["F", "2i", 0.2644, 0.7372, 0.8751], ["F", "2i", 0.2952, 0.7491, 0.5501], ["F", "2i", 0.3502, 0.7251, 0.2062]], "relaxed_in": "r²SCAN+rVV10", "starting_structure": "a guess, made by putting other elements into another crystal's structure, and relaxing or resizing it with learned potentials"}, "values": {"electronic_permittivity": 2.2, "refractive_index": 1.48, "principal_refractive_indices": [1.472, 1.486, 1.492], "birefringence": 0.02, "reflectance_below_the_gap": 0.038, "electronic_polarisability_Å3_per_formula_unit": 13.0, "electronic_permittivity_tensor": [[2.2, 0.01, -0.02], [0.01, 2.22, 0.01], [-0.02, 0.01, 2.18]], "born_charges_e": [{"site": "Cu", "mean": 2.32, "tensor": [[2.27, 0.16, 0.11], [0.03, 2.59, 0.03], [-0.34, 0.01, 2.11]]}, {"site": "Sb", "mean": 4.28, "tensor": [[4.24, 0.04, -0.23], [0.14, 4.22, 0.04], [0.12, 0.07, 4.39]]}, {"site": "F1", "mean": -0.79, "tensor": [[-0.92, 0.17, 0.03], [0.18, -0.79, -0.03], [-0.02, 0, -0.65]]}, {"site": "F2", "mean": -1.03, "tensor": [[-1.07, -0.39, 0.45], [-0.38, -0.92, 0.38], [0.4, 0.34, -1.11]]}, {"site": "F3", "mean": -0.8, "tensor": [[-0.74, -0.15, -0.07], [-0.16, -0.86, -0.12], [-0.13, -0.17, -0.81]]}, {"site": "F4", "mean": -1.03, "tensor": [[-0.69, -0.08, -0.08], [-0.08, -1.4, -0.6], [-0.07, -0.56, -1.01]]}, {"site": "F5", "mean": -0.8, "tensor": [[-0.72, -0.05, 0.17], [-0.07, -0.69, 0.1], [0.18, 0.11, -0.99]]}, {"site": "F6", "mean": -0.99, "tensor": [[-1.24, 0.38, -0.32], [0.35, -0.86, 0.22], [-0.31, 0.2, -0.87]]}]}, "ground_state": {"method": "r²SCAN+rVV10", "program": "dft", "energy_above_hull_meV_per_atom": 0, "magnetic_order": "antiferromagnetic"}, "notes_on_the_results": {"notes": ["Light that passes straight through the layers has indices of 1.481 and 1.492, which differ by 0.012.", "Where the gap without exact exchange is narrow or closed, as it is here, HSE06's electronic permittivity can be far off."]}, "run_times": {"this_property": ["HSE06 single point (30 atoms, 24 k-points, spin-polarised): 68 s on 16 vCPUs (AMD EPYC).", "HSE06 DFPT permittivity and Born charges with their ground state (30 atoms, 24 k-points, further k-points of its own for the field's response, spin-polarised): 11 min on 32 vCPUs (AMD EPYC).", "Together these used 6.3 vCPU-hours."]}}